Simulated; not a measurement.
{"formula": "TlUTe2Br", "space_group": "P2_1/m", "property": "magnetic ground state among collinear orders", "method": {"name": "r²SCAN+rVV10", "program": "dft", "known_error": "On compounds of Ce, Yb and the actinides in our tests, it told rightly whether a magnet has a net moment or is an antiferromagnet in 29 of 41, and gave moments to 30 of 43 that have no magnetic order. Its competing phases and elements may have used any of our builds. Put on one zero, their energies agreed within 0.13 meV per atom in nine of ten, but about one magnetic run in fifty ended in another state."}, "notes": ["The moments are spins alone, and a site's is that within a sphere whose radius is about 0.4 of its atom's shortest bond.", "A label such as Te1 counts that element's sites, in the structure's order.", "The values with spin–orbit coupling rest on a further run, with no atom moved and the spins started along c. All the others leave it out. A small change in an actinide's spin doesn't show that the coupling matters little.", "A partly filled 5f shell has several states in r²SCAN, and a calculation can end in one that is up to 0.1 eV per atom above the lowest, with another gap and another ranking of the magnetic orders.", "The moments on uranium are the spins alone, without the orbital moment, which opposes the spin and is usually as large or larger. The real moments on uranium, and their order, may be quite different, or they may vanish.", "r²SCAN puts the filled 5f levels of uranium too high and the empty ones too low, so the real gap may be much wider than r²SCAN's.", "With spin–orbit coupling a gap in r²SCAN+rVV10 is usually too narrow, so it needn't be nearer the real one than the gap without."], "caution": "Some of these results are doubtful; see the notes after them.", "values": {"magnetic_order": "ferromagnetic", "kind_of_order_is_decided_in_this_method": false, "net_moment_μB_per_formula_unit": 2.0, "magnetisation_T": 0.13, "site_moments_μB": {"U": 2.01, "Te1": -0.09, "Te2": -0.08, "Br": -0.04}, "with_spin_orbit": {"sizes_of_spin_moments_μB": {"U": 1.9}, "net_spin_moment_μB_per_formula_unit": 1.9}, "without_it_on_the_same_k_points": {"sizes_of_spin_moments_μB": {"U": 1.99}, "net_spin_moment_μB_per_formula_unit": 2.0}, "list_of_orders_from_another_structure_or_filling": [{"order": "spins opposed in none of the U–U pairs at 4.36 Å, all at 4.53 Å, none at 7.59 Å and all at 7.86 Å", "energy_meV_per_magnetic_atom": -52}, {"order": "spins opposed in all of the U–U pairs at 4.36 Å, half at 4.53 Å, half at 7.59 Å and half at 7.86 Å", "energy_meV_per_magnetic_atom": -45}, {"order": "spins opposed in none of the U–U pairs at 4.36 Å, all at 4.53 Å, all at 7.59 Å and all at 7.86 Å", "energy_meV_per_magnetic_atom": -40}, {"order": "spins opposed in none of the U–U pairs at 4.36 Å, all at 4.53 Å, none at 7.59 Å and none at 7.86 Å", "energy_meV_per_magnetic_atom": -39}, {"order": "parallel spins", "energy_meV_per_magnetic_atom": 0}]}, "structure": {"cell": {"a": 9.345, "b": 4.413, "c": 9.375, "beta": 106.18}, "sites": [["Tl", "2e", 0.2451, 0.25, 0.1852], ["U", "2e", 0.1672, 0.25, 0.6828], ["Te", "2e", 0.8231, 0.25, 0.5486], ["Te", "2e", 0.8719, 0.25, 0.1104], ["Br", "2e", 0.4684, 0.25, 0.7979]], "relaxed_in": "r²SCAN+rVV10", "starting_structure": "a calculated one from the Alexandria database"}, "ground_state": {"method": "r²SCAN+rVV10", "program": "dft", "energy_above_hull_meV_per_atom": 75}, "notes_on_the_results": {"notes": ["By their coarse meshes of k-points, the list's energies can be several meV off.", "The crystal's relaxation moved far from the starting structure.", "The magnetic order is undecided, since no other order was obtained on this structure. The values are for the one that reached it.", "This is the lowest state found from ten collinear starts. The list's distances and energies, per U, are from rougher runs with fewer k-points, on the structure to which parallel spins first relaxed. With the two compared states relaxed and with the full k-points, the lowest of them no longer lies lower. The list leaves out further states, from −39 up.", "Parallel spins gain 49 meV per U by a distortion that changes the crystal's symmetry, to which an opposed start led. Much of that gain may come from another filling of the f orbitals, and not from the atoms' moves. No other order was obtained there, so none is compared with it.", "A distortion to a lower symmetry shifts atoms by up to 0.02 Å, which is averaged out in the structure that is given.", "The list is from before parallel spins gained 49 meV per U, so its differences hold much of that gain, and aren't couplings of the spins."]}}